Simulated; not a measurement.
{"formula": "CaAg2IrF8", "space_group": "P2/m", "property": "surface energy and work function", "of": {"face": "(0 0 1)", "termination": "half a plane of Ag, with F at 1.48 Å beneath it as cut"}, "method": {"name": "r²SCAN on a slab", "program": "dft", "known_error": "In our r²SCAN tests on four faces of Fe and Ni, work functions were 0.25 to 1.0 eV too low, and Fe's mean surface energy matched measurement; other magnets' are untested."}, "notes": ["The slab was started in the crystal's magnetic order, and no other was tried at the face.", "The surface stress is rough: in our test on one face of a metal, it went from 0.8 to 1.9 N/m with the mesh and the thickness.", "The moments are sizes, for each element's outermost atoms, however deep those lie. Each is within a sphere whose radius is about 0.4 of its atom's shortest bond, so a change in that bond at the face changes the value by that alone.", "The cut leaves half of one plane on each side, and a face that ends in a whole plane can have very different values.", "The slab is bare and stoichiometric. A learned potential (PET-OMat) chose its cut and starting positions, from which r²SCAN relaxed it. A reconstruction may have been missed, and no other thickness was tried.", "The values leave out spin–orbit coupling.", "The remaining notes are on the crystal's structure and ground state.", "Without a U, r²SCAN can turn an insulating oxide or halide with moments into a metal.", "The magnetic orders were compared without spin–orbit coupling, which is strong on Ir, and can change which is lowest.", "r²SCAN can give a metal moments that are too large, or that the real one lacks, and can choose the wrong order."], "caution": "The crystal's structure or ground state is in some doubt; see the notes after the results.", "values": {"surface_energy_J_per_m2": 0.55, "work_function_eV": 5.5, "tensile_surface_stress_averaged_over_directions_N_per_m": -0.9, "outer_atoms_move_out_from_slab_middle_A": {"Ag": -0.27}, "moment_within_spheres_of_topmost_atoms_μB": {"Ir": 0.47}, "their_moment_within_spheres_in_the_crystal_μB": {"Ir": 0.37}}, "structure": {"cell": {"a": 4.174, "b": 7.189, "c": 5.612, "beta": 96.53}, "sites": [["Ag", "2i", 0, 0.2502, 0], ["Ca", "1g", 0.5, 0, 0.5], ["Ir", "1h", 0.5, 0.5, 0.5], ["F", "2m", 0.0252, 0, 0.2651], ["F", "2n", 0.1004, 0.5, 0.2867], ["F", "4o", 0.4205, 0.2855, 0.7083]], "relaxed_in": "r²SCAN", "starting_structure": "a calculated one from the Alexandria database", "slab": {"atoms": 36, "thickness_A": 16.7, "surface_cell": {"a": 4.17, "b": 7.19, "gamma": 90.0}}}, "ground_state": {"method": "r²SCAN", "program": "dft", "energy_above_hull_meV_per_atom": 54, "magnetic_order": "ferromagnetic", "kind_of_order_is_decided_in_this_method": false}, "notes_on_the_results": {"notes": ["The cut breaks 20.0 Ag–F (2.33 to 2.55 Å) bonds per nm², besides 6.7 Ag–F (2.77 Å) contacts, for the two new faces together.", "Another cut of this face gives 0.58 J/m², as the mean of its two sides.", "The remaining notes are on the crystal's structure and ground state.", "The magnetic order is undecided, since the lowest states are too close to rank with confidence.", "The ground state's Fermi level lies about 0.4 eV below a gap of about 2.1 eV, with 1 hole between them for every 12 atoms."]}, "run_times": {"this_property": ["The learned potential PET-OMat, first guess at the structure, which DFT may not use (12 atoms): 10 s on 4 vCPUs (AMD EPYC).", "The learned potential PET-OMat, screening and relaxations of candidate slabs, 3 runs (at most 96 atoms): from 3.5 min (1 face) to 14 min (14 faces) on 16 vCPUs, summing to 22 min.", "r²SCAN relaxation in a fixed cell, 4 runs (spin-polarised, cell with vacuum): from 3.3 min (48 atoms, 36 k-points, 6 steps) to 6.8 min (36 atoms, 54 k-points, 8 steps) on 16 vCPUs (Intel Xeon), summing to 19 min.", "r²SCAN single point, 7 runs (spin-polarised): from 85 s (24 atoms, 650 k-points) to 5.5 min (36 atoms, 104 k-points, cell with vacuum) on 16 vCPUs (Intel Xeon), summing to 24 min.", "Together these used 17 vCPU-hours.", "These runs were for 4 cuts of its faces together."]}}